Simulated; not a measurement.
{"formula": "NaEuS2", "space_group": "R-3m", "property": "magnetic moments under pressure", "method": {"name": "r²SCAN, from cells of slightly less and more volume with the shape and atoms relaxed, at 0 K", "program": "dft", "known_error": "In our tests of r²SCAN on three strongly magnetic metals, the net moment's fall with pressure was within 12% of the measured one in two of them, but three times too small in YFe₂, and in 29 crystals whose d ln m/d ln V was 1 or more, another meta-GGA found no magnetic order in half, and typically differed by a factor of two in the rest."}, "notes": ["The remaining notes are on the crystal's structure and ground state.", "r²SCAN can make the volume of a compound of divalent Eu 5% too small. It also binds trivalent Eu too weakly, by about 0.6 eV for each Eu atom beyond its usual error, in our test against measurement.", "r²SCAN can choose the wrong magnetic order in a metal."], "caution": "The crystal's structure or ground state is in some doubt; see the notes after the results.", "values": {"log_moment_slope_with_log_volume": 0.09, "hydrostatic_bulk_modulus_GPa": 40.5}, "structure": {"cell": {"a": 4.108, "c": 19.548}, "sites": [["Na", "3a", 0, 0, 0], ["Eu", "3b", 0, 0, 0.5], ["S", "6c", 0, 0, 0.2437]], "relaxed_in": "r²SCAN", "starting_structure": "a calculated one from the Materials Project"}, "ground_state": {"method": "r²SCAN", "program": "dft", "energy_above_hull_meV_per_atom": 38, "magnetic_order": "ferromagnetic", "kind_of_order_is_decided_in_this_method": false}, "notes_on_the_results": {"notes": ["With 2% less and more volume (steps of 0.02 in ln V), and the shape and atoms relaxed, in the same magnetic order, the pressure changes by +0.85 and −0.77 GPa, which is a bulk modulus of 40.5 GPa. Each 1% of volume changes a by 0.24% and c by 0.51%.", "The integral of the spin density's size, which is 1.72 μB per atom, changes by −0.17% when squeezed and by +0.17% when stretched, so d ln m/d ln V is 0.09. The net moment doesn't change.", "The remaining notes are on the crystal's structure and ground state.", "Learned potentials relaxed some other structures of this formula and put them higher, and DFT didn't calculate them, so one may still be lower.", "Its Eu has a moment of about 6 μB, which marks it as trivalent, or nearly so. The real trivalent ion has no moment in its ground state, since its orbital moment, which is left out here, cancels its spin. r²SCAN also puts its one empty majority-spin 4f level at or just above the Fermi level, which closes any real gap or makes it far too narrow.", "The magnetic order is undecided, since the lowest states are too close to rank with confidence.", "r²SCAN puts europium's filled 4f states too high, which often closes a gap, and then makes its magnetic order unreliable. In that functional the crystal's electrons nearly fill whole bands, so the real one may well be a semiconductor."]}, "run_times": {"this_property": ["r²SCAN relaxation in a fixed cell, 5 runs (4 atoms, 2,560 k-points, spin-polarised): from 13 s (1 step) to 21 s (3 steps) on 16 vCPUs (AMD EPYC), summing to 84 s."]}}